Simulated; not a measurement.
{"step": "CH3N(CH)CH2* → CH3N(CH)CH* + H*", "face": "Pt(111)", "about": "Part of a network of reactions for the thermal atomic layer deposition of Pt on itself. The slab was cut from the crystal at rev-vdW-DF2's lattice (a = 3.954 Å), and is 6.8 Å thick, with its lowest 50% of atoms held. In rev-vdW-DF2's tests of this slab with Cl, CO and an adatom, a finer k-mesh than the energies' moved an energy of adsorption by up to 0.02 eV (1.5%), a wider cell (where the site was the same) by 0.03 eV (1.7%), and more held layers by 0.04 eV (2.7%), where the percentages are of those energies' mean size.", "method": "Plane-wave PAW DFT in our DFT code. rev-vdW-DF2 made the structures and vibrations, from starts that learned potentials proposed, and r²SCAN+rVV10, optB88-vdW and RPBE are single points on those structures. optB88-vdW is close kin to rev-vdW-DF2, so their agreement shows little, and RPBE has no dispersion, so it binds large fragments too weakly. A star marks what is adsorbed. Each fragment is alone in its cell on a clean face, where a film that grows is crowded and rough. Energies are electronic, with no zero-point energy unless they say so. The slab is Pt76, with its lowest 38 atoms held, in a cell of 1.29 nm² by 25 Å, with a dipole correction. Its k-mesh is 2×2 shifted for structures and 3×3 shifted for energies, which are extrapolated from a Gaussian smearing of 0.2 eV. Each energy had a search for lower electronic states. rev-vdW-DF2's also tested for a magnet, and the other methods have spin only where it found one. Wavenumbers are with the slab held still, so by the reduced mass the stretch of a bond to one of its atoms is too low, by up to about half where that atom is much the lighter. Reactants and products are each at their lowest found, and apart, from runs that aren't among those timed here. Atoms count as bonded within 1.22 times the sum of their covalent radii plus 0.1 Å, and hollows of different stacking aren't told apart.", "search": "The learned potential PET-MAD began 18 scans and 40 guesses with the bonds half made, and refined the lowest, which it also tried at 24 other places. Another learned potential climbed from 32 copies of the lowest tops. DFT tried 4 of the lowest paths, and a lower one may exist. Moves between sites and conformers are taken to be faster than the step. One calculator jumped between all these structures, which is the likely cause of any warning on its trajectory's energy.", "known_errors": ["Against 15 barriers of small molecules on Ru, Rh, Ir and NiAl, derived from measurements (three are those of functionals that match molecular beams, one of them RPBE), the mean absolute error was 0.41 eV (46% of the mean size) in rev-vdW-DF2, 0.50 (55%) in r²SCAN+rVV10, 0.35 (39%) in optB88-vdW and 0.16 (18%) in RPBE. On average rev-vdW-DF2 put the 7 from the gas 0.56 eV (77%) too low, the 5 splittings on the surface 0.29 eV (31%) too low and the 3 recombinations 0.28 eV (22%) too high. In rev-vdW-DF2, 29 differences between them of over 0.2 eV (0.87 on average) were 58% off, and 86% had the right sign. So rev-vdW-DF2 missed our pass mark (0.2 eV and 25%, with differences under 50% off and 85% right in sign). RPBE met it. Trends between faces are barely tested. No measured case had a halogen, a precursor or a large ligand, or was on Mo or a silicide.", "A random 162 steps were searched again on PET-MAD alone, about three times as hard and from another seed. In rev-vdW-DF2 its top was over 0.1 eV lower (about 14% of a typical barrier) in 24, and that much higher in 11. Only 10 of the lower ones were converged saddles that lead to the products, and those were at most 0.5 eV lower.", "As a test of the program alone, VASP made r²SCAN+rVV10 single points on the same structures for 1099 steps of smaller fragments without spin. Its barriers differed from our DFT code's by a mean 0.004 eV (0.6% of their mean size), and by at most 0.03."], "outcome": "The top is a saddle that was converged on DFT's forces, with a negative curvature along its mode. DFT relaxations from its two sides gave the structures before and after it. Those could stop at 0.05 eV/Å, so either may be a shelf and no true minimum.", "top_above_the_reactants_eV": {"rev-vdW-DF2": 0.72, "r²SCAN+rVV10": 0.71, "optB88-vdW": 0.82, "RPBE": 0.9, "range": "0.19 eV, 24% of their mean size (0.11 eV without RPBE)"}, "reaction_energy_eV": {"rev-vdW-DF2": 0.0, "r²SCAN+rVV10": -0.1, "optB88-vdW": 0.13, "RPBE": 0.18, "range": "0.28 eV, 273% of their mean size (0.23 eV without RPBE)", "signs": "differ"}, "rates": {"about": "By transition-state theory, at kT/h over the highest in free energy of the top and the two sides, with no tunnelling, diffusion or count of equivalent paths. Where two fragments meet, a constant is per site, and is to be multiplied by both coverages. The adsorbate's atoms vibrate harmonically on a rigid slab, with imaginary modes and those under 50 cm⁻¹ raised to that, which understates the entropy of what is loosely bound.", "°C": [200, 300, 400], "forward": {"rev-vdW-DF2_zero_point_change_to_the_top_eV": -0.19, "rev-vdW-DF2_prefactor_over_the_top_at_300_°C_per_s": "5.0e+12", "log10_rate_constant_per_s": {"rev-vdW-DF2": [7.0, 8.0, 8.8], "r²SCAN+rVV10": [7.0, 8.1, 8.8], "optB88-vdW": [5.9, 7.2, 8.0], "RPBE": [5.0, 6.4, 7.4], "range": [2.0, 1.7, 1.4], "range_without_RPBE": [1.1, 0.9, 0.8]}}, "backward": {"rev-vdW-DF2_zero_point_change_to_the_top_eV": -0.02, "rev-vdW-DF2_prefactor_over_the_top_at_300_°C_per_s": "1.2e+13", "log10_rate_constant_per_s": {"rev-vdW-DF2": [5.6, 7.0, 7.9], "r²SCAN+rVV10": [4.6, 6.1, 7.2], "optB88-vdW": [5.9, 7.2, 8.1], "RPBE": [5.5, 6.9, 7.8], "range": [1.3, 1.1, 0.9], "range_without_RPBE": [1.3, 1.1, 0.9]}}}, "in_rev-vdW-DF2": {"apart": {"CH3N(CH)CH2*": "C to 1 Pt (×2)", "CH3N(CH)CH*": "C to 1 Pt; C to 2 Pt", "H*": "H to 3 Pt"}, "along_the_path": {"before": {"eV_against_the_top_on_the_structures_mesh": -0.62, "parting_C4–H6_Å": 1.1, "bonded": "C to 2 Pt; C to 1 Pt"}, "top": {"eV_against_the_top_on_the_structures_mesh": 0.0, "parting_C4–H6_Å": 1.47, "bonded": "C to 2 Pt; C to 1 Pt; H to 1 Pt"}, "after": {"eV_against_the_top_on_the_structures_mesh": -0.66, "parting_C4–H6_Å": 3.06, "bonded": "C to 2 Pt; C to 1 Pt; H to 1 Pt"}}, "at_the_top": {"bonds_to_the_slab_Å": {"C1–Pt(s)": [2.06, 2.08], "C4–Pt(s)": [1.99], "H6–Pt(s)": [1.72]}, "own_bonds_Å": {"C1–N3": 1.41, "N3–C4": 1.36, "N3–C7": 1.47}, "bader_charge_e": 0.14, "bader_charges_e": {"C1": 0.25, "N3": -1.09, "C4": 0.37, "C7": 0.33}, "work_function_eV": {"clean": 5.95, "with_it": 4.74}, "d_band_centre_of_the_bonded_atoms_when_clean_eV": -2.18, "largest_move_of_a_slab_atom_Å": 0.21, "wavenumbers_cm-1": "973i 57 103 148 214 303 313 365 473 649 699 726 835 885 921 1030 1088 1112 1180 1277 1309 1393 1427 1431 1459 2950 3003 3020 3037 3061", "structure_Å": "C1 0.00 0.00 1.69; H2 -0.30 -0.86 2.31; N3 0.29 1.10 2.51; C4 0.53 2.32 1.96; H5 0.86 3.09 2.66; H6 -0.76 2.91 1.59; C7 0.09 0.96 3.96; H8 -0.99 0.84 4.18; H9 0.47 1.85 4.47; H10 0.63 0.08 4.32; Pt(s) -1.23 0.43 0.09; Pt(s) 1.35 -0.53 0.20; Pt(s) 1.14 2.31 0.06; Pt(s) -1.51 3.34 0.10"}}, "run_times": ["a search for a fragment's poses with the learned potential PET-MAD (86 atoms): 624 s on 16 vCPUs (AMD EPYC).", "a search for a step's saddles with the learned potential PET-MAD (86 atoms): 1,302 s on 16 vCPUs (AMD EPYC).", "rev-vdW-DF2 search for a saddle and its ends in our DFT code, with the learned potential PET-MAD choosing the steps, 2 runs (86 atoms): 1,041 to 2,193 s each on 16 vCPUs (AMD EPYC, Intel Xeon).", "rev-vdW-DF2 relaxation of a slab in our DFT code (76 atoms): 85 s on 16 vCPUs (Intel Xeon).", "rev-vdW-DF2 single point on a slab in our DFT code, with a search for lower electronic states, 3 runs (76 to 86 atoms): 26 to 927 s each on 16 vCPUs (AMD EPYC, Intel Xeon).", "r²SCAN+rVV10 single point on a slab in our DFT code, with a search for lower electronic states, 2 runs (76 to 86 atoms): 201 to 363 s each on 16 vCPUs (AMD EPYC).", "optB88-vdW single point on a slab in our DFT code, with a search for lower electronic states, 2 runs (76 to 86 atoms): 81 to 106 s each on 16 vCPUs (AMD EPYC).", "RPBE single point on a slab in our DFT code, with a search for lower electronic states, 2 runs (76 to 86 atoms): 88 to 95 s each on 16 vCPUs (AMD EPYC, Intel Xeon).", "searches for saddles and their ends with a learned potential, and not DFT (86 atoms): 17 s on one shared H100.", "rev-vdW-DF2 force constants of an adsorbate by finite differences in our DFT code, 2 runs (86 atoms): 605 to 1,496 s each on 16 vCPUs (AMD EPYC, Intel Xeon)."]}